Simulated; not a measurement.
{"formula": "Ba3Zn2In3", "space_group": "C2/m", "property": "electric field gradients and quadrupole couplings", "method": {"name": "r²SCAN", "program": "dft", "known_error": "In our tests on 74 crystals, 83 quadrupole couplings of various elements lay typically 10% from the measured ones, and within 25% four times in five, though small ones can be far off."}, "notes": ["The gradients are for atoms at rest. Vzz is the tensor's principal value of largest size. A coupling is the size of eQVzz/h, for the isotope's tabulated quadrupole moment Q (Stone, IAEA, INDC(NDS)-0833, 2021). A site's number counts its element's sites in the structure's order.", "Spin–orbit coupling is left out, which can move the gradients at and beside In. In our tests it moved some heavy elements' by next to nothing, and Bi's in Bi₂Se₃ by over half."], "caution": "Some of these results are doubtful; see the notes after them.", "values": {"sites": {"Ba1": {"Vzz_1e21_V_per_m2": 2.46, "asymmetry": 1.0, "isotope": "137Ba", "quadrupole_coupling_size_MHz": 14.1, "highest_NQR_line_MHz": 8.11}, "Ba2": {"Vzz_1e21_V_per_m2": -4.39, "asymmetry": 0.61, "isotope": "137Ba", "quadrupole_coupling_size_MHz": 25.1, "highest_NQR_line_MHz": 13.3}, "Zn": {"Vzz_1e21_V_per_m2": 6.37, "asymmetry": 0.5, "isotope": "67Zn", "quadrupole_coupling_size_MHz": 18.8, "highest_NQR_line_MHz": 5.4}, "In1": {"Vzz_1e21_V_per_m2": 6.08, "asymmetry": 0.5, "Vzz_axis": "at 68° to its shortest bond (to Ba)", "isotope": "115In", "quadrupole_coupling_size_MHz": 113, "highest_NQR_line_MHz": 18.5}, "In2": {"Vzz_1e21_V_per_m2": 4.5, "asymmetry": 0.27, "Vzz_axis": "at 85° to its shortest bond (to Zn)", "isotope": "115In", "quadrupole_coupling_size_MHz": 84.1, "highest_NQR_line_MHz": 13.9}}}, "structure": {"cell": {"a": 19.746, "b": 4.459, "c": 6.115, "beta": 97.64}, "sites": [["Ba", "2a", 0, 0, 0], ["Ba", "4i", 0.1506, 0, 0.555], ["Zn", "4i", 0.2297, 0, 0.0842], ["In", "2d", 0, 0.5, 0.5], ["In", "4i", 0.3546, 0, 0.9321]], "relaxed_in": "r²SCAN", "starting_structure": "a calculated one from the Alexandria database"}, "ground_state": {"method": "r²SCAN", "program": "dft", "energy_above_hull_meV_per_atom": 67, "magnetic_order": "none"}, "notes_on_the_results": {"notes": ["By Löwdin's projections, In1's p orbital along the axis of Vzz holds 0.58 electrons, and the two across it 0.68 each on average; In2's p orbital along the axis of Vzz holds 0.85 electrons, and the two across it 0.89 each on average. These counts move charge from anions to cations, so they compare only between sites with like neighbours, and to about 0.03 electron. In our tests an imbalance of under 0.2 electron followed the gradient poorly.", "At Ba1, Ba2 and Zn, a coarser mesh of k-points may change the gradient by up to a quarter, or by 0.04 × 10²¹ V/m² where it is small.", "Where the asymmetry is near 1, Vzz's sign and axis say little.", "The remaining notes are on the crystal's structure and ground state.", "Another structure of this formula, one from Alexandria in space group Cmcm, lies 25 meV per atom below the crystal."]}, "run_times": {"this_property": ["r²SCAN single point with electric field gradients, 2 runs (8 atoms): 27 s (864 k-points) and 41 s (1,728 k-points) on 16 vCPUs (Intel Xeon).", "r²SCAN single point (8 atoms, 360 k-points): 22 s on 16 vCPUs (Intel Xeon).", "Together these used 24 vCPU-minutes."]}}